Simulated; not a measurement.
{"material": "amorphous SiO₂/largely crystalline HfO₂ with an oxide layer of 50% Po and 50% Y, at 3.6×10¹⁴ cations/cm²", "family": "thinner and thicker dipole layers between amorphous silica and largely crystalline hafnia", "design": {"dopant": "Y", "codopant": "Po", "share": 50, "cations": 4}, "added_cations_1e14_per_cm2": {"Po": 1.81, "Y": 1.81}, "method": "Learned potentials made this structure. NEP89 quenched the two films, and PET-MAD relaxed them, and then, with every mass set to 25 u, melted the middle of the stack at 5000 K, held it at 3200 K for 4.5 ps, cooled it to 1400 K in 9 ps and then to 100 K, and relaxed it. r²SCAN at 500 eV (PAW, Γ point, dipole correction) then relaxed it for up to 12 steps, towards 0.12 eV/Å. Atoms tagged 0 stayed where the potentials put them, and those tagged 2 moved as one body. The undoped stacks' and crystalline oxides' values were calculated beforehand in the DFT code, with the same PAW files. A threshold shift is the vacuum step of a blank, which is the same stack with a layer of HfO₂, less this stack's. The blank's layer has as many cations as this one. What HSE06 adds to the blank is taken from a blank with eight. No cell was tested for whether bonds still join the silica to the hafnia.", "check_against_measurements": "At this dose the method failed its check. With La, Al and Y, mean shifts from the blank were 0.165 V off, where predicting no shift gives 0.166, though the three came out in the measured order. From the stack with no layer, which wasn't the check's zero, they were 0.05 V off. The measured values were interpolated or scaled from other doses, and the other elements and quantities are unchecked at this one. No measured shift was compared for Po. Measured with Y alone, in other stacks: −0.14 V for 0.1 nm of its oxide, and −0.22 V for 0.7 nm (Zheng et al., IEEE Transactions on Electron Devices, 2022).", "limits": "There is no silicon channel, gate metal or fixed charge, and the layer was put at the interface by hand. The potentials have no explicit long-range electrostatics. PET-MAD's energies favour large dipoles more than r²SCAN's do, so it probably exaggerates differences between layers. The slab's free faces can set its gap. The melt's height is fixed by an assumed volume for each oxide, which the added thickness mostly repeats.", "note": "This is one small glass. Its step scatters from glass to glass by 0.6 to 1.2 V, depending on the layer, so only the mean of many is a prediction. A state's shares are as the DFT code divides it among the atoms, and another division would give other shares.", "zero_of_the_shifts": "The blank only adds HfO₂ to HfO₂, which should shift nothing, yet its vacuum step lies 0.21 ± 0.05 V from that of the stack with no layer, for an unknown cause. So the zero of these shifts is unsure by about that much, and those from the blank were mostly more negative than the measured ones.", "threshold_shift_of_all_cells_V": {"mean": -0.517, "standard_error": 0.073, "cells": 127, "mean_from_the_stack_with_no_layer": -0.297}, "r2SCAN": {"vacuum_step_hafnia_less_silica_eV": -1.25, "slab_gap_eV": 3.405, "highest_filled_state_shares": {"O": 0.93, "Si": 0.0, "Hf": 0.05, "Y": 0.0, "Po": 0.02}, "lowest_empty_state_shares": {"O": 0.48, "Si": 0.02, "Hf": 0.05, "Y": 0.03, "Po": 0.43}, "threshold_shift_V": -0.996, "largest_force_left_eV_per_angstrom": 0.119, "dopants": {"Po": {"effective_coordination_number": 3.57, "oxygen_bond_angstrom": 2.091, "share_of_its_oxygens_on_Si": 0.38, "share_of_its_oxygens_on_Hf": 0.5}, "Y": {"effective_coordination_number": 4.51, "oxygen_bond_angstrom": 2.227, "share_of_its_oxygens_on_Si": 0.44, "share_of_its_oxygens_on_Hf": 0.56}}, "Si_O_Si_bridges": 44, "oxygens_on_one_Si": 8, "O_O_bonds": 0}, "structure_from_the_learned_potentials": {"cell_angstrom": [10.5, 10.5, 28.0], "elements": "O O O O Si Si O Si Si Si Si O O Si O O O O Si O O O Si O O O Si Si O Si Si Si Si O O O O Si O O O Si O Si O O O O Si O O O O O O Si Si O Si O O O O O Si O O O O Si O O Hf O O O O O O O O O O O O O O Hf O Hf O Hf O O Hf O O O O O Hf Hf O Hf O O O O O Hf O Hf Hf Hf O Hf O Hf O Hf O O O O O O Hf Hf Hf O Hf O O O Hf Hf Hf O O O O Hf Hf O O O O O O Y O Po O Po Y", "tags": "11100110101111110100100100100100010101110111101110000011010011101010010111211112112221122211221212112121222222211222121212121112221211212112111211111111111", "positions_angstrom": [[2.446, 8.676, 14.86], [7.055, 7.339, 13.14], [8.471, 0.365, 17.087], [1.158, 9.436, 7.288], [10.282, 9.322, 8.094], [7.483, 6.96, 11.659], [1.87, 2.508, 12.698], [3.871, 9.848, 6.602], [0.748, 2.48, 11.569], [7.702, 5.45, 6.553], [4.36, 0.05, 9.369], [3.918, 6.666, 10.76], [1.565, 5.471, 11.119], [6.436, 7.421, 14.635], [3.627, 4.824, 12.773], [10.174, 3.628, 12.036], [6.388, 6.367, 6.354], [9.975, 9.215, 12.381], [8.786, 3.986, 8.946], [4.925, 8.612, 6.432], [10.228, 4.687, 9.227], [4.45, 1.598, 8.923], [5.206, 7.167, 7.115], [0.128, 1.027, 11.399], [5.641, 7.363, 8.68], [8.546, 9.056, 5.514], [2.931, 5.962, 11.849], [4.771, 2.083, 7.41], [7.656, 3.997, 5.819], [1.215, 4.544, 9.813], [1.164, 9.407, 5.676], [3.706, 4.853, 8.01], [9.131, 0.048, 5.917], [4.869, 4.878, 9.139], [3.899, 6.18, 7.075], [8.16, 3.698, 10.424], [9.299, 10.493, 7.547], [8.739, 4.386, 11.807], [5.908, 10.018, 9.492], [8.297, 7.704, 17.284], [9.624, 7.906, 7.633], [9.845, 10.139, 11.065], [2.461, 7.153, 12.891], [6.934, 9.89, 10.756], [3.692, 0.01, 10.845], [0.422, 7.996, 5.268], [3.889, 1.03, 13.341], [6.405, 6.004, 10.921], [5.239, 6.28, 9.868], [3.931, 3.467, 7.178], [6.352, 2.299, 7.278], [4.395, 0.877, 6.367], [0.125, 0.099, 5.21], [2.744, 9.601, 5.417], [7.446, 8.346, 10.833], [2.482, 1.65, 13.915], [9.46, 7.758, 5.998], [6.904, 6.088, 15.395], [7.792, 2.586, 6.624], [8.871, 6.288, 5.778], [8.84, 6.032, 11.602], [8.011, 4.168, 13.245], [4.751, 7.124, 14.479], [8.246, 1.367, 5.635], [4.473, 10.455, 12.283], [8.867, 2.793, 7.836], [1.414, 2.979, 10.183], [2.251, 5.004, 8.709], [7.91, 5.144, 8.159], [3.511, 8.003, 13.888], [3.472, 9.816, 8.19], [10.454, 9.452, 9.7], [1.951, 2.428, 17.462], [2.414, 5.751, 15.298], [1.472, 9.446, 22.787], [6.817, 8.888, 15.216], [3.168, 2.444, 19.087], [2.658, 7.781, 17.306], [5.643, 5.899, 18.926], [6.715, 5.948, 22.79], [3.206, 9.478, 19.188], [0.809, 4.11, 17.057], [1.787, 7.696, 20.97], [9.53, 9.451, 22.737], [9.526, 5.956, 22.744], [5.904, 0.675, 16.984], [0.48, 2.442, 18.923], [5.567, 0.699, 22.358], [4.317, 4.206, 20.777], [8.159, 5.952, 21.268], [5.667, 9.426, 18.831], [4.334, 7.759, 18.667], [4.317, 0.699, 20.772], [7.043, 4.201, 20.974], [7.046, 5.991, 17.425], [7.042, 0.7, 20.974], [3.132, 5.897, 19.091], [4.273, 5.958, 22.735], [8.429, 5.86, 19.139], [9.818, 6.204, 14.608], [5.571, 4.2, 22.361], [4.505, 0.606, 18.622], [7.041, 7.7, 20.976], [4.748, 4.094, 18.72], [1.79, 0.699, 20.97], [9.569, 0.7, 20.784], [9.529, 2.45, 22.738], [6.716, 9.45, 22.79], [1.788, 4.202, 20.964], [2.905, 9.448, 21.254], [4.274, 9.451, 22.727], [9.808, 0.644, 18.626], [1.728, 9.568, 16.649], [0.324, 0.698, 22.365], [9.568, 4.202, 20.785], [5.567, 7.699, 22.362], [0.003, 9.099, 15.612], [0.325, 4.199, 22.365], [0.385, 6.156, 18.464], [0.322, 7.697, 22.368], [0.504, 0.996, 16.904], [1.471, 5.945, 22.788], [8.449, 9.489, 19.19], [1.472, 2.452, 22.781], [6.164, 4.061, 17.148], [3.416, 4.166, 17.148], [7.141, 2.256, 17.259], [2.908, 5.95, 21.256], [8.157, 9.45, 21.266], [4.274, 2.451, 22.726], [9.854, 4.236, 18.59], [6.716, 2.45, 22.785], [5.67, 7.617, 17.156], [4.242, 9.004, 12.894], [8.159, 2.45, 21.264], [9.64, 7.78, 18.714], [2.906, 2.451, 21.252], [5.706, 2.31, 18.91], [8.459, 2.482, 18.855], [9.57, 7.697, 20.784], [0.423, 9.341, 18.33], [2.052, 5.817, 17.371], [6.953, 9.326, 17.231], [4.316, 7.698, 20.774], [1.371, 0.676, 14.511], [8.336, 0.18, 10.694], [8.72, 4.635, 16.896], [2.832, 2.769, 15.086], [8.265, 2.376, 15.501], [9.688, 0.571, 15.191], [6.075, 0.024, 12.004], [9.389, 4.256, 14.906], [3.042, 0.632, 17.11], [3.957, 4.577, 14.863], [0.373, 7.88, 13.87]]}, "structure_after_r2SCAN": {"cell_angstrom": [10.5, 10.5, 28.0], "elements": "O O O O Si Si O Si Si Si Si O O Si O O O O Si O O O Si O O O Si Si O Si Si Si Si O O O O Si O O O Si O Si O O O O Si O O O O O O Si Si O Si O O O O O Si O O O O Si O O Hf O O O O O O O O O O O O O O Hf O Hf O Hf O O Hf O O O O O Hf Hf O Hf O O O O O Hf O Hf Hf Hf O Hf O Hf O Hf O O O O O O Hf Hf Hf O Hf O O O Hf Hf Hf O O O O Hf Hf O O O O O O Y O Po O Po Y", "tags": "11100110101111110100100100100100010101110111101110000011010011101010010111211112112221122211221212112121222222211222121212121112221211212112111211111111111", "positions_angstrom": [[2.547, 8.59, 14.835], [7.062, 7.152, 13.109], [8.44, -0.01, 16.965], [1.158, 9.436, 7.288], [10.282, 9.322, 8.094], [7.497, 6.866, 11.62], [2.002, 2.425, 12.465], [3.871, 9.848, 6.602], [0.765, 2.402, 11.461], [7.702, 5.45, 6.553], [4.379, 0.04, 9.354], [3.927, 6.614, 10.734], [1.571, 5.385, 11.113], [6.421, 7.139, 14.592], [3.696, 4.696, 12.665], [10.206, 3.536, 12.011], [6.388, 6.367, 6.354], [9.961, 9.146, 12.416], [8.786, 3.986, 8.946], [4.925, 8.612, 6.432], [10.203, 4.734, 9.222], [4.45, 1.598, 8.923], [5.206, 7.167, 7.115], [0.151, 0.949, 11.325], [5.641, 7.363, 8.68], [8.546, 9.056, 5.514], [2.963, 5.854, 11.804], [4.771, 2.083, 7.41], [7.656, 3.997, 5.819], [1.192, 4.522, 9.775], [1.164, 9.407, 5.676], [3.706, 4.853, 8.01], [9.131, 0.048, 5.917], [4.884, 4.854, 9.113], [3.899, 6.18, 7.075], [8.173, 3.63, 10.403], [9.299, 10.493, 7.547], [8.758, 4.287, 11.791], [5.93, 10.011, 9.489], [8.264, 7.276, 17.154], [9.624, 7.906, 7.633], [9.847, 10.064, 11.082], [2.483, 7.009, 12.881], [6.933, 9.835, 10.767], [3.696, -0.08, 10.815], [0.422, 7.996, 5.268], [3.774, 0.773, 13.332], [6.436, 5.928, 10.852], [5.251, 6.252, 9.842], [3.931, 3.467, 7.178], [6.352, 2.299, 7.278], [4.395, 0.877, 6.367], [0.125, 0.099, 5.21], [2.744, 9.601, 5.417], [7.439, 8.286, 10.851], [2.361, 1.492, 13.729], [9.46, 7.758, 5.998], [6.852, 5.74, 15.266], [7.792, 2.586, 6.624], [8.871, 6.288, 5.778], [8.861, 5.938, 11.598], [7.998, 3.987, 13.187], [4.745, 6.92, 14.421], [8.246, 1.367, 5.635], [4.457, 10.29, 12.254], [8.867, 2.793, 7.836], [1.33, 2.934, 10.045], [2.251, 5.004, 8.709], [7.91, 5.144, 8.159], [3.556, 7.867, 13.85], [3.472, 9.816, 8.19], [10.432, 9.381, 9.707], [1.891, 2.028, 17.306], [2.378, 5.434, 15.171], [1.381, 9.018, 22.635], [6.858, 8.574, 15.197], [3.104, 2.037, 18.934], [2.634, 7.317, 17.171], [5.572, 5.488, 18.787], [6.623, 5.52, 22.638], [3.079, 9.079, 18.958], [0.728, 3.694, 16.899], [1.695, 7.268, 20.818], [9.439, 9.023, 22.585], [9.435, 5.527, 22.592], [5.879, 0.262, 16.886], [0.42, 2.036, 18.78], [5.476, 0.27, 22.206], [4.226, 3.777, 20.625], [8.068, 5.523, 21.116], [5.578, 9.021, 18.753], [4.285, 7.332, 18.53], [4.226, 0.27, 20.62], [6.951, 3.772, 20.822], [6.987, 5.587, 17.294], [6.95, 0.271, 20.822], [3.056, 5.47, 18.958], [4.182, 5.53, 22.583], [8.352, 5.434, 19.001], [9.93, 5.853, 14.533], [5.48, 3.772, 22.21], [4.462, 0.222, 18.483], [6.95, 7.272, 20.824], [4.682, 3.681, 18.578], [1.699, 0.27, 20.818], [9.478, 0.272, 20.632], [9.437, 2.021, 22.587], [6.624, 9.022, 22.638], [1.696, 3.774, 20.812], [2.814, 9.019, 21.102], [4.182, 9.023, 22.575], [9.764, 0.243, 18.489], [1.763, 9.158, 16.723], [0.233, 0.27, 22.213], [9.477, 3.774, 20.633], [5.475, 7.271, 22.21], [0.087, 8.727, 15.542], [0.234, 3.771, 22.214], [0.319, 5.729, 18.334], [0.231, 7.269, 22.216], [0.506, 0.544, 16.796], [1.38, 5.516, 22.636], [8.348, 9.062, 19.027], [1.38, 2.024, 22.629], [6.101, 3.652, 16.985], [3.36, 3.795, 17.011], [7.105, 1.852, 17.101], [2.816, 5.522, 21.105], [8.066, 9.022, 21.114], [4.183, 2.022, 22.574], [9.781, 3.822, 18.462], [6.624, 2.021, 22.634], [5.643, 7.235, 17.053], [4.297, 8.799, 12.789], [8.068, 2.021, 21.112], [9.587, 7.343, 18.583], [2.815, 2.023, 21.1], [5.661, 1.912, 18.776], [8.399, 2.087, 18.7], [9.478, 7.268, 20.632], [0.345, 8.922, 18.283], [1.984, 5.39, 17.236], [6.944, 8.943, 17.215], [4.225, 7.27, 20.622], [1.08, 0.679, 14.176], [8.336, 0.12, 10.747], [8.664, 4.273, 16.762], [2.745, 2.543, 14.936], [8.279, 2.007, 15.374], [9.638, 0.143, 15.026], [6.061, -0.058, 12.019], [9.372, 3.935, 14.816], [3.04, 0.282, 16.944], [3.909, 4.295, 14.719], [0.375, 7.588, 13.773]]}, "run_times": ["melt and quench of 2 cells with the learned potential PET-MAD, 64 runs (155 atoms): 2,011 to 4,575 s each on 4 vCPUs (AMD EPYC, Intel Xeon).", "r²SCAN relaxation, 128 runs (155 atoms): 317 to 1,698 s each on 16 vCPUs (AMD EPYC, Intel Xeon).", "HSE06 single point, 4 runs (155 atoms): 602 to 861 s each on 16 vCPUs (AMD EPYC)."]}